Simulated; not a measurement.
{"formula": "La4SiSbS2", "space_group": "P2/m", "property": "electric field gradients and quadrupole couplings", "method": {"name": "r²SCAN+rVV10", "program": "dft", "known_error": "In our tests on 74 crystals, 83 quadrupole couplings of various elements lay typically 10% from the measured ones, and within 25% four times in five, though small ones can be far off."}, "notes": ["The gradients are for atoms at rest. Vzz is the tensor's principal value of largest size. A coupling is the size of eQVzz/h, for the isotope's tabulated quadrupole moment Q (Stone, IAEA, INDC(NDS)-0833, 2021). A site's number counts its element's sites in the structure's order.", "Spin–orbit coupling is left out, which can move the gradients at and beside Sb. In our tests it moved some heavy elements' by next to nothing, and Bi's in Bi₂Se₃ by over half."], "caution": "Some of these results are doubtful; see the notes after them.", "values": {"sites": {"La1": {"Vzz_1e21_V_per_m2": 2.03, "asymmetry": 0.45, "isotope": "139La", "quadrupole_coupling_size_MHz": 10.1, "highest_NQR_line_MHz": 2.12}, "La2": {"Vzz_1e21_V_per_m2": 2.26, "asymmetry": 0.33, "isotope": "139La", "quadrupole_coupling_size_MHz": 11.2, "highest_NQR_line_MHz": 2.38}, "Si": {"Vzz_1e21_V_per_m2": 0.28, "asymmetry": 0.49}, "Sb": {"Vzz_1e21_V_per_m2": 2.19, "asymmetry": 0.77, "Vzz_axis": "at 52° to its shortest bond (to La)", "isotope": "121Sb", "quadrupole_coupling_size_MHz": 28.8, "highest_NQR_line_MHz": 7.9}, "S1": {"Vzz_1e21_V_per_m2": -1.24, "asymmetry": 0.17, "isotope": "33S", "quadrupole_coupling_size_MHz": 2.09, "highest_NQR_line_MHz": 1.05}, "S2": {"Vzz_1e21_V_per_m2": -1.51, "asymmetry": 0.36, "isotope": "33S", "quadrupole_coupling_size_MHz": 2.53, "highest_NQR_line_MHz": 1.29}}}, "structure": {"cell": {"a": 7.594, "b": 4.361, "c": 7.453, "beta": 109.69}, "sites": [["La", "2m", 0.2362, 0, 0.7403], ["La", "2n", 0.2426, 0.5, 0.2541], ["Si", "1a", 0, 0, 0], ["Sb", "1e", 0.5, 0.5, 0], ["S", "1f", 0, 0.5, 0.5], ["S", "1g", 0.5, 0, 0.5]], "relaxed_in": "r²SCAN+rVV10", "starting_structure": "a guess, made by putting other elements into a known structure and scaling its cell"}, "ground_state": {"method": "r²SCAN+rVV10", "program": "dft", "energy_above_hull_meV_per_atom": 59, "magnetic_order": "none"}, "notes_on_the_results": {"notes": ["By Löwdin's projections, Sb's p orbital along the axis of Vzz holds 1.29 electrons, and the two across it 1.27 each on average. These counts move charge from anions to cations, so they compare only between sites with like neighbours, and to about 0.03 electron. In our tests an imbalance of under 0.2 electron followed the gradient poorly.", "At La1, La2, Si, S1 and S2, a coarser mesh of k-points may change the gradient by up to a quarter, or by 0.04 × 10²¹ V/m² where it is small."]}, "run_times": {"this_property": ["r²SCAN+rVV10 single point with electric field gradients, 2 runs (8 atoms): 19 s (864 k-points) and 36 s (1,760 k-points) on 16 vCPUs (AMD EPYC).", "r²SCAN+rVV10 single point (8 atoms, 384 k-points): 15 s on 16 vCPUs (AMD EPYC).", "Together these used 19 vCPU-minutes."]}}